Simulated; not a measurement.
{"formula": "Cu2CdSiSeS3", "space_group": "Cm", "property": "self-trapping of a carrier as a small polaron", "of": {"carrier": "hole"}, "method": {"name": "r²SCAN supercell at one k-point, searched from several distortions in PBEsol, with the carrier's self-interaction avoided by taking its energy from an orbital of the distorted, neutral cell and its forces from a run with a twentieth of it", "program": "VASP 6.6.1, with our DFT code for the permittivities", "known_error": "In 34 cases in oxides and halides, of which only three were free holes, it agreed with measurement on whether a carrier traps itself."}, "notes": ["A starting distortion around a single atom was calculated for Cu, S and Se, and for no other element.", "Only a few of the crystal's bonds and sites were distorted, so a trap elsewhere isn't ruled out.", "The remaining notes are on the crystal's structure and ground state.", "r²SCAN puts Cu's and Ag's filled d levels too high, so such a compound's gap is typically 0.6 to 1.1 eV too narrow, and can close."], "structure": {"cell": {"a": 7.823, "b": 7.805, "c": 6.473, "beta": 126.49}, "sites": [["Cu", "4b", 0, 0.2357, 0], ["Cd", "2a", 0.4908, 0, 0.4784], ["Si", "2a", 0.9813, 0, 0.4806], ["Se", "2a", 0.3443, 0, 0.7537], ["S", "2a", 0.8945, 0, 0.7394], ["S", "4b", 0.3595, 0.2823, 0.2265]], "relaxed_in": "r²SCAN", "starting_structure": "a calculated one from the Open Quantum Materials Database"}, "values": {"trapping_energy_eV": 0.0}, "ground_state": {"method": "r²SCAN", "program": "our DFT code", "energy_above_hull_meV_per_atom": 14, "magnetic_order": "none"}, "notes_on_the_results": {"notes": ["The supercell has 48 atoms, and its images lie 10.1 Å apart. In that cell, at one mean-value k-point, away from Γ, VASP relaxed seven starting distortions with PBEsol, in which none bound the hole, and then the likeliest of them with r²SCAN. In r²SCAN, at that k-point, the undistorted cell's highest filled orbital is 70% on Cu, 16% on S and 14% on Se, counting only what lies within spheres about the atoms.", "No self-trapped hole was found. From the likeliest starting structure it spread too far to count as localised in both functionals, even when the forces that it exerts on the atoms were artificially increased. So the trapping energy is given as 0. A large polaron, wider than the cell, isn't ruled out."]}, "run_times": {"this_property": ["Our DFT code, r²SCAN single point (8 atoms, 60 k-points): 7 s on 4 vCPUs (AMD EPYC 9R45).", "Our DFT code, r²SCAN DFPT Γ-point phonons, permittivity and Born charges with their ground state (8 atoms, 128 k-points, further k-points of its own for the field's response): 3.9 min on 16 vCPUs (Intel Xeon).", "pydefect, finite-size charge corrections: 2 s on 4 vCPUs (AMD EPYC)."]}}